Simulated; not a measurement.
{"formula": "Cs2CdZrS4", "space_group": "Fddd", "property": "effective masses", "method": {"name": "r²SCAN+rVV10 without spin–orbit coupling or phonons, as the bare bands' conductivity masses, averaged over each edge's carriers at 300 K", "program": "The DFT code and BoltzTraP2 26.3.1", "known_error": "We have no test on bands as narrow as its holes', whose masses depend strongly on the functional, and whose real carriers often hop as small polarons, while in our tests the electrons' masses of 12 semiconductors were 8% off HSE06's."}, "notes": ["A carrier's mass is the harmonic mean over directions.", "The distance to the next band is the least at one k-point, among the states within 0.1 eV of the edge.", "Coordinates of k are in the reciprocal axes of the conventional cell.", "The remaining notes are on the crystal's structure and ground state.", "The gap in r²SCAN+rVV10 is typically 20 to 30% too narrow, by our tests."], "structure": {"origin_choice": 2, "cell": {"a": 6.179, "b": 14.11, "c": 24.697}, "sites": [["Cs", "16g", 0.125, 0.125, 0.4462], ["Cd", "8a", 0.125, 0.125, 0.125], ["Zr", "8b", 0.125, 0.125, 0.625], ["S", "32h", 0.1069, 0.276, 0.9294]], "relaxed_in": "r²SCAN+rVV10", "starting_structure": "a calculated one from the Alexandria database"}, "values": {"electron_mass_mₑ": 0.47, "electron_masses_by_direction_mₑ": {"along a": 0.36, "along b": 0.47, "along c": 0.67}, "electron_density_of_states_mass_mₑ": 0.46, "effective_density_of_conduction_states_at_300_K_per_cm3": 7.9e+18, "conduction_bottom_at": "Γ", "distance_to_the_next_conduction_band_eV": 0.17, "hole_mass_mₑ": 3.6, "hole_masses_by_direction_mₑ": {"along a": 1.7, "along b": 5.5, "along c": 15}, "hole_density_of_states_mass_mₑ": 11, "effective_density_of_valence_states_at_300_K_per_cm3": 9.4e+20, "valence_top_at": "near k = (0.58, 0, 0)", "distance_to_the_next_valence_band_eV": 0.0}, "ground_state": {"method": "r²SCAN+rVV10", "program": "dft", "energy_above_hull_meV_per_atom": 77, "magnetic_order": "none"}, "notes_on_the_results": {"notes": ["The valence band comes within 0.02 eV of its top at Γ too."]}, "run_times": {"this_property": ["r²SCAN+rVV10 single point with band energies, 5 runs (16 atoms, 20 k-points): from 11 s (bands at 37 k-points) to 28 s (bands at 203 k-points) on 16 vCPUs, summing to 1.7 min.", "r²SCAN+rVV10 single point with band energies (16 atoms, 20 k-points, bands at 1 k-point): 17 s on 4 vCPUs (Intel Xeon).", "BoltzTraP2, band interpolation and Boltzmann transport (16 atoms, 10 bands, 362 irreducible k-points): 4 s on 4 vCPUs (AMD EPYC).", "Together these used 29 vCPU-minutes."]}}